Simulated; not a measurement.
{"formula": "Ba8As2P3", "space_group": "Cmmm", "property": "magnetic ground state among collinear orders", "method": {"name": "r²SCAN+rVV10", "program": "dft", "known_error": "On metals with no moment on V to Ni or in an f shell in our tests, it told rightly whether a magnet has a net moment or is an antiferromagnet in 4 of 7, gave moments to 7 of 18 that have no magnetic order, and made weak magnets' moments several times too large. Its competing phases and elements may have used any of our builds. Put on one zero, their energies agreed within 0.13 meV per atom in nine of ten, but about one magnetic run in fifty ended in another state."}, "notes": ["The polarisation is averaged over about 0.1 eV."], "caution": "Some of these results are doubtful; see the notes after them.", "values": {"magnetic_order": "ferromagnetic", "kind_of_order_is_decided_in_this_method": true, "net_moment_μB_per_formula_unit": 0.94, "magnetisation_T": 0.023, "spin_polarisation_at_fermi_level_percent": 66, "list_of_orders": [{"order": "parallel spins", "energy_meV_per_magnetic_atom": 0}, {"order": "no moments", "energy_meV_per_magnetic_atom": 5.7}]}, "structure": {"cell": {"a": 11.109, "b": 15.706, "c": 5.493}, "sites": [["Ba", "4i", 0, 0.1259, 0], ["Ba", "4i", 0, 0.3894, 0], ["Ba", "8q", 0.2309, 0.3802, 0.5], ["As", "4j", 0, 0.2378, 0.5], ["P", "2c", 0.5, 0, 0.5], ["P", "4g", 0.2293, 0, 0]], "relaxed_in": "r²SCAN+rVV10", "starting_structure": "a calculated one from the Alexandria database"}, "ground_state": {"method": "r²SCAN+rVV10", "program": "dft", "energy_above_hull_meV_per_atom": 45}, "notes_on_the_results": {"notes": ["By their coarse meshes of k-points, the list's energies can be several meV off.", "The moment lies between the atoms. DFT often gives a metal weak moments that the real one lacks, so this one's may not be real.", "This is the lowest state found from seven collinear starts. The list's distances and energies, per Ba, are from rougher runs with fewer k-points, on the structure relaxed from parallel spins. With the two compared states relaxed and with the full k-points, the best other state lies 5.9 meV per Ba higher. Most of the moment lies outside the spheres of the atoms that count as magnetic, so these energies aren't couplings between those atoms' spins.", "It isn't a half-metal: the minority spin has a gap of 0.88 eV, but the Fermi level lies 0.07 eV above it."]}}